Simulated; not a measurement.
{"title": "On α-AlF₃(01-12) at its sixfold site, one Al atom takes 3 acnac in exchange for the surface's halide", "sort": "ligand exchange", "process": "A model of a step in thermal atomic layer etching. Materials and reagents are varied systematically, so this pair needn't be a known or workable etch.", "surface": "α-AlF₃(01-12) at its sixfold site. The reacting atom is one of the top Al atoms, chosen for its bonds to F. It starts with 6 F as neighbours, of which 1 F is terminal.", "notation": "Each energy is that of its equation's right side less the left, so it's negative where energy is released. What isn't in square brackets is a gas. acnac is 4-iminopent-2-en-2-olate.", "series": [{"series": "On fluorides and fluorinated surfaces, a metal atom takes 3 acnac in exchange for the surface's halide", "what_changes": "the surface", "here": "α-AlF₃(01-12) at its sixfold site"}, {"series": "On surfaces of AlF₃, a metal atom takes 3 acnac in exchange for the surface's halide", "what_changes": "the face or the site", "here": "α-AlF₃(01-12) at its sixfold site"}, {"series": "On α-AlF₃(01-12) at its sixfold site, one Al atom takes 3 of an anionic ligand in exchange for the surface's halide", "what_changes": "the ligand", "here": "acnac"}, {"series": "On α-AlF₃(01-12) at its sixfold site, one Al atom takes one acnac after another", "what_changes": "their number", "here": 3}, {"series": "On fluorides and fluorinated surfaces, a metal atom takes as many acnac as its valence", "what_changes": "the surface", "here": "α-AlF₃(01-12) at its sixfold site"}], "method": {"slab": "The slab was cut from the crystal, at r²SCAN+rVV10's lattice, as a stoichiometric and nonpolar one whose ending the learned potential PET-MAD chose. Both its sides were relaxed in r²SCAN+rVV10 before its lowest atoms were held. For this record DFT relaxed all but the 56 held atoms of the slab's 192 (Al₄₈F₁₄₄), in a periodic cell of 13.87 by 13.87 Å at 88° (1.92 nm²) that is 30 Å high.", "dft": "Plane-wave PAW DFT in our DFT code, with a cutoff of 570 eV (around which the plane waves fade out), the Γ point alone, Gaussian smearing of 0.02 eV and a dipole correction. Each gas is one molecule in a box, at the same cutoff. Structures were converged on r²SCAN+rVV10's own forces, to 0.03 eV/Å unless a doubt says otherwise, by our optimiser, in which a learned potential only chooses the next point. Each energy is then a single point with a search for lower electronic states, magnetic ones included. The values in HSE06-D3(BJ), rev-vdW-DF2, RPBE and ωB97M-V are such single points on r²SCAN+rVV10's structures, and not those methods' own minima or saddles. RPBE has no dispersion term, so can put a state that dispersion binds, as it does a large adsorbed molecule, far too high.", "search": "Each changed surface was searched with the potential PET-MAD-S 1.6, learned from r²SCAN without spin, with D3(BJ) added, in 480 to 576 relaxations from random starts, short hot dynamics, ligands placed anew and hops of anions. Only forms in which every ligand is whole and bonded to the reacting atom, and no other metal atom has moved by over 1.6 Å, were counted. Those counts include a deeper search, from new starts and with more moves of anions, for the surface with 2 acnac on its Al atom and 2 F fewer, the surface with 3 acnac on its Al atom and 3 F fewer and the surface without its Al atom and 3 F. For the surface without its Al atom and 3 F, with its other metal atoms free to change sites, DFT also relaxed a form that was found from another start. The vacancy was also searched without the limit on moves. More starts were then made from these states' forms and their relatives' (with other ligands, or more or fewer, on this slab or a like one), and most were first relaxed and ranked with a second learned potential. Such a start led DFT to the given form of [the surface with 2 acnac on its Al atom and 2 F fewer], [the surface with 3 acnac on its Al atom and 3 F fewer] and [the surface without its Al atom and 3 F, with its other metal atoms free to change sites]. This record's counts and times leave out that ranking, and the starts that weren't kept. Molecules' shapes and spins were searched with the learned potential OrbMol-v2. DFT relaxed the lowest one or few of each, and its own lowest is given. A lower form may exist.", "crystal": "The bulk crystal is AlF₃ in the space group R-3c, relaxed in r²SCAN+rVV10, with a 5×5×5 mesh of k-points."}, "known_errors": ["This sort missed our check against the temperatures at which chlorosilanes and TiCl₄ begin to etch fluoride powders, which tests only an order. Over 17 cases, the energy of an atom's whole removal from one flat face in r²SCAN+rVV10 put 28 of 38 like pairs (74%) in the measured order, where the mark was 75% and chance gives 50%. Those cases rest on seven slabs, and no other ligand or sort of surface was tested.", "A search with twice the effort and another seed led DFT to a form of one of the changed surfaces over 0.1 eV lower in 11 of 46 repeated cases (by up to 1.33 eV). Those repeats were made without any deeper search. On halides, slabs with 1.5 to 2.1 times the atoms changed 12 cases' energies by 0.076 eV on average (2.1% of their mean size), and by at most 0.22. VASP, on the same structures and where it found the same total moments, changed 26 cases' energies by 0.035 eV on average (1.3% of their mean size), and by at most 0.18. A finer k-mesh changed 24 cases' energies by 0.007 eV on average (0.2% of their mean size), and by at most 0.08.", "With two or more ligands on the atom, one search alone can miss a far lower form. ", "Molecules and crystals passed our check of the changes between like cases, against measured or tabulated enthalpies, which include the vibrations that these energies lack. r²SCAN+rVV10's mean errors, with their shares of the enthalpies' mean size, were 0.17 eV (5%) for 19 sublimations of halides, 0.10 eV (9%) for 13 gaseous dimers and adducts, 0.31 eV (33%) for 9 gas reactions that each exchange two to four F for Cl (half of it from InF₃ alone) and 0.33 eV (35%) for 4 reactions that form gaseous acetylacetonates. In the first two groups its values mostly lie above the enthalpies. On r²SCAN+rVV10's structures the four shares were 4, 8, 50 and 52% in HSE06-D3(BJ); 11, 10, 39 and 46% in rev-vdW-DF2; 43, 42, 41 and 53% in RPBE; 4, 5, 35 and 24% in ωB97M-V.", "Energies are electronic ones, extrapolated to no smearing, with no zero-point, thermal or entropy terms and no spin–orbit coupling. They hold for this slab and coverage, and the slab's size wasn't varied for this case.", "These are differences between minima. No barrier was calculated, nor any decomposition of the ligands, and each gas is the one written molecule, though some would condense or form larger ones."], "doubts": ["Some of these results are doubtful; see the notes after them."], "values": [{"quantity": "energy to take up the last ligand from its acid", "definition": "[the surface with 2 acnac on its Al atom and 2 F fewer] + Hacnac → [the surface with 3 acnac on its Al atom and 3 F fewer] + HF", "eV": {"r²SCAN+rVV10": 1.47, "HSE06-D3(BJ)": 1.29, "rev-vdW-DF2": 1.45, "RPBE": 2.09, "ωB97M-V": 1.34}, "agreement": "The 4 methods with dispersion agree on the sign, and span 0.18 eV, or 12% of r²SCAN+rVV10's value. RPBE, without dispersion, has the same sign as r²SCAN+rVV10."}, {"quantity": "energy for the atom to leave with its ligands", "definition": "[the surface with 3 acnac on its Al atom and 3 F fewer] → [the surface without its Al atom and 3 F] + Al(acnac)₃", "eV": {"r²SCAN+rVV10": 4.94, "HSE06-D3(BJ)": 4.53, "rev-vdW-DF2": 3.96, "RPBE": 0.25, "ωB97M-V": 4.97}, "agreement": "The 4 methods with dispersion agree on the sign, and span 1.01 eV, or 20% of r²SCAN+rVV10's value. RPBE, without dispersion, has the same sign as r²SCAN+rVV10."}, {"quantity": "energy for the atom to leave as its plain halide", "definition": "[the starting surface] → [the surface without its Al atom and 3 F] + AlF₃", "eV": {"r²SCAN+rVV10": 5.76, "HSE06-D3(BJ)": 5.3, "rev-vdW-DF2": 4.82, "RPBE": 3.32, "ωB97M-V": 5.52}, "agreement": "The 4 methods with dispersion agree on the sign, and span 0.94 eV, or 16% of r²SCAN+rVV10's value. RPBE, without dispersion, has the same sign as r²SCAN+rVV10."}, {"quantity": "energy of the whole removal from this site", "definition": "[the starting surface] + 3 Hacnac → [the surface without its Al atom and 3 F] + Al(acnac)₃ + 3 HF", "eV": {"r²SCAN+rVV10": 5.33, "HSE06-D3(BJ)": 4.85, "rev-vdW-DF2": 4.62, "RPBE": 3.88, "ωB97M-V": 5.02}, "agreement": "The 4 methods with dispersion agree on the sign, and span 0.71 eV, or 13% of r²SCAN+rVV10's value. RPBE, without dispersion, has the same sign as r²SCAN+rVV10."}, {"quantity": "energy of the vacancy's healing", "definition": "[the surface without its Al atom and 3 F] → [the surface without its Al atom and 3 F, with its other metal atoms free to change sites]", "eV": {"r²SCAN+rVV10": -0.78, "HSE06-D3(BJ)": -0.61, "rev-vdW-DF2": -0.77, "RPBE": -0.86, "ωB97M-V": -0.8}, "agreement": "The 4 methods with dispersion agree on the sign, and span 0.19 eV, or 24% of r²SCAN+rVV10's value. RPBE, without dispersion, has the same sign as r²SCAN+rVV10."}, {"quantity": "energy of the whole removal from the bulk crystal", "definition": "[one Al atom's share of the bulk crystal] + 3 Hacnac → Al(acnac)₃ + 3 HF", "eV": {"r²SCAN+rVV10": 3.0, "HSE06-D3(BJ)": 2.68, "rev-vdW-DF2": 2.64, "RPBE": 2.38, "ωB97M-V": 2.76}, "agreement": "The 4 methods with dispersion agree on the sign, and span 0.36 eV, or 12% of r²SCAN+rVV10's value. RPBE, without dispersion, has the same sign as r²SCAN+rVV10."}], "notes": ["In the search for the surface with 2 acnac on its Al atom and 2 F fewer, the learned potential met a form 0.70 eV below the given one, in which a ligand was no longer bonded to the reacting atom, and which DFT didn't calculate. That form was passed over, so the state may be metastable.", "In the search for the surface with 3 acnac on its Al atom and 3 F fewer, the learned potential met a form 1.75 eV below the given one, in which a ligand was no longer bonded to the reacting atom, and which DFT didn't calculate. That form was passed over, so the state may be metastable.", "With 3 acnac, the Al atom has moved 2.1 Å from its site, and is already partly removed.", "The energies of leaving and removal are to the vacancy at the atom's own site. Adding the energy of healing gives them once its neighbours have moved."], "states": {"about": "All of these are r²SCAN+rVV10's, unless a key names another method. An atom's number is its place in the cell, and a bonded neighbour is any atom within about 1.3 times the sum of the covalent radii. A slab's gap and edges are those of the whole thin slab at its k-points, surface states and underside included, so they aren't the material's own. Where a molecule has no bound empty level, its LUMO is a state of its box. The dipole is the whole cell's, and is positive where its positive end is on top. Numbers differ from state to state. Positions are those of the reacting atom, its ligands and their bonded neighbours, or of the atoms around a vacancy, with the vacuum along +z.", "each": [{"state": "the starting surface", "formula": "Al₄₈F₁₄₄", "bonded_neighbours_Å": {"Al18": "F178 1.66, F65 1.84, F117 1.84, F105 1.85, F104 1.86, F61 1.90"}, "bonds_that_tie_it_to_the_surface_Å": {"Al18": [1.84, 1.84, 1.85, 1.86, 1.9]}, "bader_charges_e": {"Al18": 2.66}, "gap_eV": {"r²SCAN+rVV10": 6.76, "HSE06-D3(BJ)": 8.2}, "band_edges_from_the_vacuum_eV": {"r²SCAN+rVV10": {"highest_filled": -10.18, "lowest_empty": -3.42}, "HSE06-D3(BJ)": {"highest_filled": -11.37, "lowest_empty": -3.17}}, "dipole_e_Å": 0.0, "positions_Å": "Al18 10.82 0.39 14.92; F61 11.07 0.01 13.07; F65 12.62 0.09 15.10; F104 11.20 2.14 14.41; F105 9.06 0.62 14.42; F117 10.52 -1.41 15.13; F178 10.53 0.81 16.50"}, {"state": "the surface with 2 acnac on its Al atom and 2 F fewer", "formula": "Al₄₈C₁₀H₁₆N₂O₂F₁₄₂", "other_starts_relaxed_by_dft_lie_higher_by_eV": [0.08, 0.2, 0.26, 0.48], "bonded_neighbours_Å": {"Al18": "O191 1.76, O206 2.01, F116 1.78, F103 1.80, F61 1.85, F104 1.86"}, "bonds_that_tie_it_to_the_surface_Å": {"Al18": [1.78, 1.8, 1.85, 1.86]}, "ligands'_bonds_to_metal_atoms_Å": ["acnac: O191–Al18 1.76, N197–Al16 1.94", "acnac: O206–Al18 2.01, O206–Al47 1.87, N212–Al29 1.91"], "rise_from_its_starting_place_Å": -0.1, "bader_charges_e": {"Al18": 2.65, "O191": -1.41, "N197": -1.44, "O206": -1.42, "N212": -1.44, "sum over the ligands": -1.57}, "gap_eV": {"r²SCAN+rVV10": 2.92, "HSE06-D3(BJ)": 3.79}, "dipole_e_Å": 2.14}, {"state": "the surface with 3 acnac on its Al atom and 3 F fewer", "formula": "Al₄₈C₁₅H₂₄N₃O₃F₁₄₁", "other_starts_relaxed_by_dft_lie_higher_by_eV": [0.64, 0.71, 0.74, 0.75, 1.01], "bonded_neighbours_Å": {"Al18": "O220 1.72, O205 1.77, O190 1.90, F116 1.76, F104 1.86"}, "bonds_that_tie_it_to_the_surface_Å": {"Al18": [1.76, 1.86]}, "ligands'_bonds_to_metal_atoms_Å": ["acnac: O190–Al17 1.94, O190–Al18 1.90, N196–Al30 1.92", "acnac: O205–Al18 1.77, N211–Al29 1.96", "acnac: O220–Al18 1.72, N226–Al16 1.86"], "rise_from_its_starting_place_Å": 1.52, "bader_charges_e": {"Al18": 2.63, "O190": -1.45, "N196": -1.45, "O205": -1.42, "N211": -1.4, "O220": -1.43, "N226": -1.5, "sum over the ligands": -2.4}, "gap_eV": {"r²SCAN+rVV10": 2.81, "HSE06-D3(BJ)": 3.69}, "band_edges_from_the_vacuum_eV": {"r²SCAN+rVV10": {"highest_filled": -5.64, "lowest_empty": -2.83}, "HSE06-D3(BJ)": {"highest_filled": -6.13, "lowest_empty": -2.44}}, "dipole_e_Å": 2.97, "positions_Å": "Al16 10.94 4.02 14.69; Al17 7.33 0.37 14.76; Al18 9.56 -0.40 16.44; Al29 10.71 -3.09 14.81; Al30 7.19 -3.16 14.82; F104 9.12 0.56 14.91; F116 10.41 -1.41 15.28; O190 7.72 0.02 16.64; C191 6.87 0.10 17.69; C192 6.91 1.41 18.38; C193 6.02 -0.91 18.04; C194 5.89 -2.14 17.32; C195 4.59 -2.87 17.41; N196 6.88 -2.64 16.64; H197 7.92 1.59 18.75; H198 6.70 2.22 17.67; H199 6.20 1.46 19.20; H200 5.29 -0.68 18.80; H201 4.51 -3.28 18.43; H202 3.73 -2.21 17.28; H203 4.55 -3.75 16.76; H204 7.74 -2.16 16.91; O205 9.37 -1.72 17.61; C206 9.46 -2.48 18.67; C207 8.63 -2.08 19.85; C208 10.28 -3.57 18.74; C209 11.29 -3.97 17.82; C210 12.34 -4.89 18.38; N211 11.41 -3.63 16.57; H212 8.88 -2.67 20.73; H213 8.77 -1.02 20.06; H214 7.57 -2.22 19.62; H215 10.29 -4.09 19.69; H216 12.00 -5.91 18.21; H217 13.29 -4.74 17.88; H218 12.47 -4.75 19.45; H219 12.31 -4.00 16.28; O220 10.63 0.69 17.21; C221 11.57 0.89 18.11; C222 12.03 -0.28 18.90; C223 12.08 2.15 18.28; C224 11.78 3.23 17.39; C225 11.84 4.62 17.91; N226 11.42 2.99 16.16; H227 12.42 -1.03 18.21; H228 11.20 -0.74 19.45; H229 12.81 0.00 19.61; H230 12.74 2.34 19.11; H231 12.64 4.71 18.65; H232 10.89 4.83 18.41; H233 11.99 5.36 17.13; H234 11.39 1.99 15.98"}, {"state": "Hacnac", "formula": "C₅H₉NO", "bonded_neighbours_Å": {"H1": "N8 1.02"}, "bader_charges_e": {"H1": 0.51, "O2": -1.21, "N8": -1.28}}, {"state": "HF", "formula": "HF", "bonded_neighbours_Å": {"H1": "F2 0.92"}, "bader_charges_e": {"H1": 0.72, "F2": -0.72}}, {"state": "the surface without its Al atom and 3 F", "formula": "Al₄₇F₁₄₁", "other_starts_relaxed_by_dft_lie_higher_by_eV": [0.15, 0.2, 0.44], "bonded_neighbours_Å": {"F102": "Al17 1.64", "F60": "Al3 1.68", "F101": "Al16 1.64", "F114": "Al28 1.64", "F64": "Al46 1.64", "Al28": "F114 1.64, F96 1.77, F78 1.77, F134 1.78, F180 1.89", "Al16": "F101 1.64, F174 1.75, F99 1.76, F98 1.80, F100 1.91", "Al35": "F90 1.72, F100 1.73, F103 1.73, F145 1.81, F176 1.81"}, "gap_eV": {"r²SCAN+rVV10": 6.41, "HSE06-D3(BJ)": 7.8}, "dipole_e_Å": 0.45, "positions_Å": "Al16 10.98 3.91 14.67; Al28 10.68 -3.07 14.68; Al35 7.49 3.81 14.68; F60 11.13 -0.07 12.99; F64 13.54 -0.17 16.00; F101 11.34 2.49 15.40; F102 8.86 0.47 15.27; F114 10.93 -2.30 16.10"}, {"state": "Al(acnac)₃", "formula": "AlC₁₅H₂₄N₃O₃", "other_starts_relaxed_by_dft_lie_higher_by_eV": [0.06], "bonded_neighbours_Å": {"Al1": "O2 1.88, O32 1.88, O17 1.90, N38 1.97, N8 1.98, N23 1.99"}, "bader_charges_e": {"Al1": 2.59, "O2": -1.34, "N8": -1.38, "O17": -1.34, "N23": -1.38, "O32": -1.35, "N38": -1.38}, "homo_lumo_gap_eV": {"r²SCAN+rVV10": 3.39, "HSE06-D3(BJ)": 4.18}, "positions_Å": "Al1 9.86 10.16 11.06; O2 9.74 11.06 9.42; C3 9.41 10.64 8.26; C4 9.66 11.60 7.13; C5 8.83 9.40 8.00; C6 8.50 8.49 9.02; C7 7.75 7.25 8.62; N8 8.79 8.70 10.28; H9 9.34 11.21 6.17; H10 9.14 12.54 7.34; H11 10.73 11.83 7.09; H12 8.58 9.15 6.98; H13 8.22 6.77 7.76; H14 7.69 6.53 9.44; H15 6.73 7.51 8.32; H16 8.46 7.96 10.89; O17 11.48 9.35 10.50; C18 12.00 8.23 10.86; C19 13.07 7.70 9.96; C20 11.64 7.54 12.01; C21 10.72 8.03 12.96; C22 10.60 7.30 14.26; N23 10.00 9.10 12.74; H24 13.86 8.44 9.86; H25 13.50 6.77 10.32; H26 12.66 7.54 8.96; H27 12.17 6.62 12.24; H28 11.52 7.43 14.85; H29 9.76 7.65 14.85; H30 10.49 6.22 14.09; H31 9.40 9.36 13.52; O32 8.32 10.99 11.76; C33 8.13 12.21 12.10; C34 6.69 12.59 12.32; C35 9.13 13.14 12.29; C36 10.51 12.84 12.14; C37 11.49 13.94 12.44; N38 10.93 11.67 11.75; H39 6.14 12.43 11.39; H40 6.58 13.62 12.64; H41 6.25 11.93 13.07; H42 8.86 14.14 12.59; H43 11.31 14.36 13.43; H44 12.52 13.58 12.39; H45 11.37 14.75 11.72; H46 11.94 11.60 11.69"}, {"state": "AlF₃", "formula": "AlF₃", "bonded_neighbours_Å": {"Al1": "F4 1.63, F3 1.63, F2 1.63"}, "bader_charges_e": {"Al1": 2.6, "F4": -0.87}}, {"state": "the surface without its Al atom and 3 F, with its other metal atoms free to change sites", "formula": "Al₄₇F₁₄₁", "other_starts_relaxed_by_dft_lie_higher_by_eV": [0.31, 0.48, 0.61, 0.78, 0.84], "bonded_neighbours_Å": {"F64": "Al46 1.63", "Al46": "F64 1.63, F144 1.77, F167 1.80, F103 1.81, F60 1.89", "F103": "Al16 1.78, Al46 1.81", "F60": "Al3 1.78, Al46 1.89", "F115": "Al28 1.64", "Al47": "F173 1.66, F157 1.76, F78 1.77, F164 1.79, F169 1.84", "Al17": "F149 1.77, F105 1.78, F104 1.82, F143 1.90, F136 1.93, F150 1.97", "Al34": "F177 1.63, F175 1.81, F162 1.82, F180 1.83, F149 1.84"}, "gap_eV": {"r²SCAN+rVV10": 6.68, "HSE06-D3(BJ)": 8.1}, "dipole_e_Å": 0.27}]}, "notes_on_the_results": {"doubts": ["In the surface with 3 acnac on its Al atom and 3 F fewer the ligands come within 2.9 Å of their periodic images, so its energy is that of a crowded layer."]}, "run_times": ["r²SCAN+rVV10 relaxation in our DFT code, with the learned potential PET-MAD choosing the steps, 22 runs (188 to 234 atoms): 61 to 413 s each on 16 vCPUs (AMD EPYC, AMD EPYC 9755, Intel Xeon, Intel Xeon 6975P-C).", "r²SCAN+rVV10 single point in our DFT code, with a search for lower electronic states, 22 runs (188 to 234 atoms): 74 to 550 s each on 16 vCPUs (AMD EPYC, AMD EPYC 9755, Intel Xeon, Intel Xeon 6975P-C).", "search for low forms with the learned potential PET-MAD and D3(BJ), 9 runs (188 to 234 atoms): 2,370 to 8,111 s each on 16 vCPUs (AMD EPYC, Intel Xeon).", "search for low forms with the learned potential PET-MAD and D3(BJ) (192 atoms): 3,108 s on 32 vCPUs (Intel Xeon).", "rev-vdW-DF2 single point in our DFT code, with a search for lower electronic states, 5 runs (188 to 234 atoms): 55 to 224 s each on 16 vCPUs (AMD EPYC, AMD EPYC 9755).", "RPBE single point in our DFT code, with a search for lower electronic states, 5 runs (188 to 234 atoms): 40 to 259 s each on 16 vCPUs (AMD EPYC, AMD EPYC 9755).", "HSE06-D3(BJ) single point in our DFT code, with a search for lower electronic states (192 atoms): 16 s on one H200.", "ωB97M-V single point in our DFT code, with a search for lower electronic states (192 atoms): 45 s on one H200.", "HSE06-D3(BJ) single point in our DFT code, with a search for lower electronic states, 4 runs (188 to 234 atoms): 20 to 31 s each on one H100.", "ωB97M-V single point in our DFT code, with a search for lower electronic states, 4 runs (188 to 234 atoms): 45 to 69 s each on one H100.", "search for a molecule's low forms with the learned potential OrbMol-v2, 4 runs (2 to 46 atoms): 16 to 513 s each on 8 vCPUs (AMD EPYC, Intel Xeon).", "r²SCAN+rVV10 relaxation of a molecule in our DFT code, with the learned potential OrbMol-v2 choosing the steps, 5 runs (2 to 46 atoms): 12 to 288 s each on 16 vCPUs (AMD EPYC, Intel Xeon).", "r²SCAN+rVV10 single point of a molecule in our DFT code, with a search for lower electronic states, 3 runs (2 to 16 atoms): 29 to 53 s each on 8 vCPUs (AMD EPYC).", "rev-vdW-DF2 single point of a molecule in our DFT code, with a search for lower electronic states, 3 runs (2 to 16 atoms): 18 to 33 s each on 8 vCPUs (AMD EPYC).", "RPBE single point of a molecule in our DFT code, with a search for lower electronic states, 3 runs (2 to 16 atoms): 9 to 18 s each on 8 vCPUs (AMD EPYC).", "HSE06-D3(BJ) single point of a molecule in our DFT code, with a search for lower electronic states (16 atoms): 19 s on one H200.", "ωB97M-V single point of a molecule in our DFT code, with a search for lower electronic states (16 atoms): 20 s on one H200.", "HSE06-D3(BJ) single point of a molecule in our DFT code, with a search for lower electronic states, 2 runs (2 to 4 atoms): 19 to 20 s each on 8 vCPUs (AMD EPYC).", "ωB97M-V single point of a molecule in our DFT code, with a search for lower electronic states, 2 runs (2 to 4 atoms): 63 to 66 s each on 8 vCPUs (AMD EPYC).", "r²SCAN+rVV10 single point of a molecule in our DFT code, with a search for lower electronic states, 2 runs (46 atoms): 112 to 119 s each on 16 vCPUs (AMD EPYC, Intel Xeon).", "rev-vdW-DF2 single point of a molecule in our DFT code, with a search for lower electronic states (46 atoms): 40 s on 16 vCPUs (AMD EPYC).", "RPBE single point of a molecule in our DFT code, with a search for lower electronic states (46 atoms): 40 s on 16 vCPUs (Intel Xeon).", "HSE06-D3(BJ) single point of a molecule in our DFT code, with a search for lower electronic states (46 atoms): 141 s on 16 vCPUs (AMD EPYC).", "a run of our DFT code that needed more memory (46 atoms): 83 s on 16 vCPUs (Intel Xeon).", "ωB97M-V single point of a molecule in our DFT code, with a search for lower electronic states (46 atoms): 487 s on 32 vCPUs (AMD EPYC 9755).", "r²SCAN+rVV10 single point of the bulk crystal in our DFT code, with a search for lower electronic states (8 atoms): 4 s on 16 vCPUs (AMD EPYC).", "rev-vdW-DF2 single point of the bulk crystal in our DFT code, with a search for lower electronic states (8 atoms): 4 s on 16 vCPUs (AMD EPYC).", "RPBE single point of the bulk crystal in our DFT code, with a search for lower electronic states (8 atoms): 3 s on 16 vCPUs (AMD EPYC).", "HSE06-D3(BJ) single point of the bulk crystal in our DFT code, with a search for lower electronic states (8 atoms): 42 s on 16 vCPUs (AMD EPYC).", "ωB97M-V single point of the bulk crystal in our DFT code, with a search for lower electronic states (8 atoms): 23 s on one H200."]}